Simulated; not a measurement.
{"formula": "NpP2O7", "space_group": "Pa-3", "property": "refractive index and optical absorption", "method": {"name": "r²SCAN by independent particles, moved to HSE06's gap, without excitons, local fields, phonons or spin–orbit coupling", "program": "dft", "known_error": "We have no test on magnets, and in our tests on 54 other crystals with direct gaps over 1.2 eV, it missed the refractive index measured below the gap by 3% on average."}, "notes": ["Spin–orbit coupling, which is left out, splits a partly filled f shell, and may change the gap and this spectrum markedly.", "The onsets share the error of HSE06's gap. We have no test on such magnets, and in our tests on four magnetic dioxides of actinides HSE06 missed the measured gap by 0.3 eV on average.", "The remaining notes are on the crystal's structure and ground state.", "A partly filled 5f shell has several states in r²SCAN, and a calculation can end in one that is up to 0.1 eV per atom above the lowest, with another gap and another ranking of the magnetic orders.", "The ground state's moments on neptunium are the spins alone, without the orbital moments that spin–orbit coupling brings. The real moments on neptunium, and their order, may be quite different, or they may vanish.", "r²SCAN puts the filled 5f levels of neptunium too high and the empty ones too low, so the real gap may be much wider than r²SCAN's, as it was by 1.5 to 2 eV in our tests of three dioxides.", "With spin–orbit coupling a gap in r²SCAN is usually too narrow, so it needn't be nearer the real one than the gap without.", "r²SCAN can choose the wrong magnetic order, or give one to a crystal that really has none."], "caution": "Some of these results are doubtful; see the notes after them.", "values": {"refractive_index_at_long_wavelengths": 1.58, "electronic_permittivity": 2.5, "refractive_index_at_589_nm": 1.6, "abbe_number": 45, "onset_of_direct_absorption_at_1_per_μm_eV": 3.97, "onset_above_band_gap_eV": 0.17, "onset_of_direct_absorption_at_10_per_μm_eV": 5.81, "direct_absorption_at_589_nm_per_μm": 0, "efficiency_of_an_ideal_solar_cell_0.5_μm_thick_by_direct_absorption_percent": 0.1}, "structure": {"cell": {"a": 8.819}, "sites": [["Np", "4a", 0, 0, 0], ["P", "8c", 0.3969, 0.3969, 0.3969], ["O", "4b", 0.5, 0.5, 0.5], ["O", "24d", 0.0552, 0.7345, 0.4255]], "relaxed_in": "r²SCAN", "starting_structure": "a guess, made by putting other elements into another crystal's structure, and relaxing or resizing it with learned potentials"}, "ground_state": {"method": "r²SCAN", "program": "dft", "energy_above_hull_meV_per_atom": 20, "magnetic_order": "ferromagnetic", "kind_of_order_is_decided_in_this_method": false}, "notes_on_the_results": {"notes": ["Every transition is moved up by 2.07 eV, which makes the least direct gap 3.86 eV, as in HSE06. The band gap in HSE06 is 3.79 eV, and without phonons nothing is absorbed between the two.", "The transition across r²SCAN's least direct gap, at Γ, is forbidden or nearly so: its Kane energy 2|p|²/m is under 0.01 eV. No transition at that point up to 3.0 eV higher has a mean Kane energy of 1 eV.", "Up to 11 eV, the mean ε₂, smoothed by 0.1 eV, has peaks of 0.41 at 4.2 eV, 0.84 at 5.9 eV, 2.0 at 8.0 eV and 2.0 at 10.5 eV.", "The shift exceeds the gap that it corrects, so the strength of the absorption near the edge is uncertain. Where that absorption is strong, the index is uncertain too, even at long wavelengths. In a magnet one shift for all transitions is crude, and those within an ion's own shell, which colour many such crystals, are missing. With Np, spin–orbit coupling could lower the edge by anything from almost nothing to about 1.2 eV, and no value from this spectrum is corrected for that. If p, d or f levels of Np form a band edge, spin–orbit coupling mixes them, which can brighten a weak or forbidden transition, though not one that parity forbids. r²SCAN misplaces the f levels of Np, so the transitions from or to them are unreliable.", "The remaining notes are on the crystal's structure and ground state.", "The crystal lies 20 meV per atom above another structure of this formula, one built by analogy with a form of HfP₂O₇, in space group P2_1/c.", "The magnetic order is undecided, since the lowest states are too close to rank with confidence.", "The gap depends on the order: in r²SCAN and on the same k-points, another state, with opposed spins and no net moment, has a gap that is 0.11 eV wider.", "The ground state's band edges weren't searched for again with spin–orbit coupling, so its gap with that may be too wide."]}, "run_times": {"this_property": ["HSE06 single point with band energies, 2 runs (40 atoms, 3×3×3 k-mesh, bands at 4 k-points, spin-polarised): 5.3 to 9.2 min each on 32 vCPUs.", "PBEsol+U single point, 4 runs (40 atoms, 4 k-points, spin-polarised): 33 s to 10 min each on 4 vCPUs (Intel Xeon), summing to 21 min.", "PBEsol+U search for the lowest filling of the orbitals (40 atoms, 4 k-points, spin-polarised, light settings): 25 min on 4 vCPUs (Intel Xeon).", "r²SCAN single point with independent-particle optics, 2 runs (40 atoms, 128 k-points, spin-polarised): 99 s (1 k-point for the optics, 108 empty bands) and 13 min (185 empty bands, k·p interpolation between the k-points) on 16 vCPUs (AMD EPYC).", "Together these used 15 vCPU-hours."]}}